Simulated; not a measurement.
{"formula": "Ti3O3N2", "space_group": "Cmcm", "property": "point defect", "of": {"defect": "C on O's site", "site": ["O", "4c", 0, 0.7511, 0.25]}, "method": {"name": "r²SCAN supercell at one k-point, searched from several starting structures in PBEsol, relaxed in VASP, given its energies by single points in our DFT code, corrected for its size, and set against HSE06's band edges", "program": "VASP 6.6.1 for the supercells' structures, with our DFT code for their energies, our DFT code for the band edges and the permittivity, and pydefect 0.10.1 for the correction", "known_error": "Twenty-four acceptors' levels were 0.26 eV from measured ones on average, and mostly too deep; formation energies were 0.5 eV off for Schottky and Frenkel pairs, nearly all in halides, and a like calculation of neutral oxygen vacancies was 0.8 eV off. All those tests but the oxygen vacancies' had VASP's energies for the supercells, and not our DFT code's. The cells weren't relaxed again in our DFT code, which would usually change the energies only slightly."}, "notes": ["No charge more positive than +4 was calculated, though it may reach one, so a level may be missing, and the formation energy too high. Only the nearest neighbours are listed, so longer bonds may be left out. In such a compound of Ti, HSE06's gap may be too wide as well as too narrow, and the levels' depths err with it. The edges' error also passes into the formation energies of charged states, and of those with a shallow or localised carrier.", "The remaining notes are on the crystal's structure and ground state.", "The gap in r²SCAN is typically 20 to 30% too narrow, by our tests."], "caution": "Some of these results are doubtful; see the notes after them.", "values": {"host_band_gap_eV": 2.73, "stable_charges": [4, -2], "further_charges_may_be_stable": true, "transition_levels": [{"charges": "+4/-2", "above_valence_band_eV": 1.75, "below_conduction_band_eV": 0.99}], "formation_energy_with_fermi_level_at_valence_band_top_eV": {"+4": -3.19, "+3": null, "+2": null, "+1": 2.37, "0": 4.44, "-1": 6.42, "-2": 7.28}, "formation_energy_with_fermi_level_in_mid_gap_eV": null, "growth_for_these_energies": {"chemical_potentials_from_elements_at_0_K_eV": {"C": 0.0, "O": -3.0}, "in_equilibrium_with": ["the phases into which the crystal would decompose, in its place", "elemental C", "solid Ti₈N₉ from our own calculations", "solid TiO₂ from the Materials Project"]}}, "structure": {"cell": {"a": 3.814, "b": 9.749, "c": 9.833}, "sites": [["Ti", "4c", 0, 0.1992, 0.25], ["Ti", "8f", 0, 0.1433, 0.5528], ["O", "4c", 0, 0.7511, 0.25], ["O", "8f", 0, 0.0449, 0.118], ["N", "8f", 0, 0.3071, 0.0772]], "relaxed_in": "r²SCAN", "starting_structure": "a calculated one from the Materials Project"}, "ground_state": {"method": "r²SCAN", "program": "our DFT code", "energy_above_hull_meV_per_atom": 14, "magnetic_order": "none"}, "notes_on_the_results": {"notes": ["Charges from +4 to −2 were calculated, in a supercell of 80 atoms whose images lie 9.7 Å apart. There, at one mean-value k-point, away from Γ, VASP relaxed 20 defect structures with PBEsol, and then, with r²SCAN, the best at each charge that the defect held. A relaxation stops, often at its first step in the second functional, once it is predicted to gain under 4 meV more in the first or 8 meV in the second, and that gain is counted. One that runs out of steps may have up to 50 meV left. The size correction (after Kumagai and Oba) uses a static permittivity of 22 to 58 by axis. Of two sites it is on the one that is lowest at a charge of −2, by 1.05 eV in PBEsol. Its other charges were started only there, and on another site its levels may differ.", "Aligned by the mean electrostatic potential, HSE06's valence-band top lies 0.39 eV below r²SCAN's, and its conduction-band bottom 0.50 eV above r²SCAN's, whose gap is 1.85 eV with the supercell's settings. Unless it is said below, a deep level stays put while those edges move, so its depth changes by that edge's shift.", "The formation energies and levels are from single points in our DFT code with r²SCAN, at the same k-point, on the structures that VASP relaxed: the perfect cell's and the defect's at charges of +4, +3, +2, +1, 0, −1 and −2. The elements' energies are our DFT code's too, as the chemical potentials are. The structures, the spins and the orbitals that decide which states count are VASP's. So are r²SCAN's own gap and band edges above.", "The level (+4/−2) takes more than one electron at once, but a charge between may be stable, so a negative U isn't shown.", "At a charge of −2, it has 4 Ti at 1.94 to 2.06 Å, where O had 4 Ti at 1.97 to 2.20 Å. At a charge of +4, it has 2 N at 1.35 Å and 1 Ti at 2.17 Å, where O had 4 Ti at 1.97 to 2.20 Å (of which 3 Ti are now 2.23 to 3.57 Å away), and lies 1.4 Å off the site, and one N atom has moved 0.7 Å towards the defect's site.", "At a charge of +2 it or the atoms near it can rearrange, but the best such structure that was found didn't come out stable: it has 1 N at 1.29 Å and 2 Ti at 2.07 to 2.20 Å, where O had 4 Ti at 1.97 to 2.20 Å (of which 2 Ti are now 2.28 to 2.46 Å away), and lies 0.4 Å off the site, and one N atom has moved 0.9 Å towards the defect's site.", "By these energies the crystal can't form from N₂ and O₂ at 1000 K and 1 bar (−1.03 eV for N and −1.10 eV for O), so, of the growths that its competing phases allow, the one that needs the least of those gases is taken, whether or not it is the best. These energies put the crystal 13 meV per atom above its competing phases of other formulas, which is within the functional's error, so it is taken as level with them, which narrows the chemical potentials' range or fixes them.", "With the Fermi level near enough to the valence-band top its energy is below zero, so it would form until it had pushed the Fermi level back.", "Another form of this crystal is 4 meV per atom lower, so this one may be unstable to a distortion that this supercell can't hold.", "With two or more holes, this defect may have a lower structure than the search found, since the atoms around it can then bond or move in more ways than were tried. So the values that this is likeliest to change aren't given, and the others are for the structures that were found.", "At some charges this defect may be lower with a carrier that traps itself beside it, since such a trap wasn't sought at every charge. So the values that this is likeliest to change aren't given, and the others are for the structures that were found."]}, "run_times": {"this_property": ["Our DFT code, r²SCAN single point, 9 runs: from 15 s (16 atoms, 48 k-points) to 86 s (80 atoms, 1 k-point, spin-polarised, charged cell) on 4 vCPUs (Intel Xeon), summing to 8.2 min.", "Our DFT code, HSE06 single point with band energies (16 atoms, 81 k-points, bands at 3 k-points): 98 s on 16 vCPUs (AMD EPYC).", "Our DFT code, r²SCAN single point with band energies (16 atoms, 108 k-points, bands at 4 k-points): 11 s on 4 vCPUs (AMD EPYC).", "Our DFT code, r²SCAN DFPT Γ-point phonons, permittivity and Born charges with their ground state (16 atoms, 80 k-points, further k-points of its own for the field's response): 36 s on 16 vCPUs (AMD EPYC).", "pydefect, finite-size charge corrections, 23 runs: 2 to 5 s each on 4 vCPUs, summing to 63 s.", "Its runs, timed or not, include those on the perfect crystal, and any on an element, but not those behind its hull of competing phases."]}}